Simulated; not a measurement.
{"title": "Selective deposition: Ru(tmm)(CO)₃ [tricarbonyl(trimethylenemethane)ruthenium] on a layer of the inhibitor SiMe₃(NMe₂) [(dimethylamino)trimethylsilane] on bare Ru(0001)", "layer": {"each_molecule_binds_by": "SiMe₃(NMe₂) → SiC₅H₁₄N* + ½ H₂", "molecules_in_the_full_cell": 3, "molecules_per_nm2": 1.9, "note": "The layer is taken as given here, whether or not it would form and last at a process's temperature."}, "notation": "A star marks what is bound to the surface, and an inhibitor's group is written as its formula in square brackets.", "series": [{"series": "Selective deposition: Ru(tmm)(CO)₃ [tricarbonyl(trimethylenemethane)ruthenium] on a layer of SiMe₃(NMe₂) [(dimethylamino)trimethylsilane] on each surface", "what_changes": "the surface"}, {"series": "Selective deposition: each precursor on a layer of SiMe₃(NMe₂) [(dimethylamino)trimethylsilane] on bare Ru(0001)", "what_changes": "the precursor"}, {"series": "Selective deposition: Ru(tmm)(CO)₃ [tricarbonyl(trimethylenemethane)ruthenium] on a layer of each inhibitor on bare Ru(0001)", "what_changes": "the inhibitor"}], "method": {"slab": "The slab was cut from the bulk crystal, with 4 atomic layers. The lowest 2 are held at the bulk's places. Its pattern was then repeated in a wider cell. Learned potentials proposed the layer's packing. For this record DFT relaxed all but the 50 held atoms of the slab's 163 (Ru₁₀₀Si₃C₁₅H₄₂N₃), in a periodic cell of 13.49 by 13.49 Å at 120° (1.57 nm²) that is 27.5 Å high. Those atoms and that height are the full layer's.", "dft": "Plane-wave PAW DFT, with a cutoff of 540 eV (around which the plane waves fade out), a 2×2 mesh of k-points shifted from Γ by 0.5 and 0.5 of a step, Gaussian smearing of 0.2 eV and a dipole correction. Each gas is one molecule in a box, at the same cutoff. Structures were converged on r²SCAN+rVV10's own forces, to 0.05 eV/Å, or at worst 0.1, unless a doubt says otherwise, by our optimiser, in which a learned potential only chooses the next point. Each energy is then a single point with a search for lower electronic states, magnetic ones included. The values in optB88-vdW and rev-vdW-DF2 are such single points on r²SCAN+rVV10's structures, and not those methods' own minima or saddles.", "search": "The structures were proposed by the potential PET-MAD (PET-MAD-S 1.6, learned from r²SCAN without spin), with D3(BJ) added. For binding, the whole precursor was dropped on the layer from up to 32 starts, and the lowest were briefly annealed with the layer. A reaction's own start counts as bound too, unless the potential's way in to it has a hump that would hinder it. A lower start behind such a hump is noted, or listed as a reaction if it binds by over 1.8 eV. Each search's energies count from the lowest, in DFT, of a few forms of the layer alone, among them any lower one that it had itself made. These reactions were searched, unless a note says otherwise: up to three sorts with the face itself, at the roomiest places that the layer leaves, and the likeliest of a few sorts of attack on the inhibitor. For each, the precursor was lowered into the layer from up to 32 starts, held with its bonds half made, and annealed. The lowest structures were climbed to saddles, or scanned along those bonds. Where the top was low, the precursor was also drawn back out by stages, to look for a higher point on its way in. DFT then converged the best path's top and its products, but didn't follow the path between them. A saddle has a negative curvature in DFT along the reacting bonds, and may have soft unstable motions besides. Where none was reached, the top is a structure that springs held, without the springs' energy, which can lie above or below the true saddle. Where the way in has a top too, the values are for the one whose free energy at 500 K is estimated to be higher, and each rate takes whichever is higher by its own method and temperature. Where the best pose bound unusually weakly in DFT, and had disturbed the layer or bonded to it, the precursor was also dropped on the undisturbed layer, and that pose is given if it's clearly lower. A second learned potential also annealed some of the best structures, and its structure is used where DFT found that clearly lower. A lower pose or path, or another reaction altogether, may exist.", "warnings": "The optimiser's points go through the program's interface for dynamics, which can warn of a trajectory's energy whenever the search jumps to an unrelated structure. A real change of electronic state at a given structure shows against its single point, and is then listed as a doubt.", "states": "All of these are r²SCAN+rVV10's, unless a key names another method. An atom's number is its place in the cell, and a bonded neighbour is any atom within about 1.3 times the sum of the covalent radii, which at a saddle can be a mere contact. Energies count from the surface before the step, with any arriving gas far away. The dipole is the whole cell's, and is positive where its positive end is on top. The room above a site is the mean distance to the inhibitors' nearest heavy atom from points 1.5, 3 and 4.5 Å above it, each counted up to 6 Å. Positions are those of the precursor and the atoms that hold it, with the vacuum along +z.", "rates": "Rates are by transition-state theory, from each named method's energies on r²SCAN+rVV10's structures, with a value for each temperature. The spread is the range of the methods' logarithms. rev-vdW-DF2 and optB88-vdW are close kin, so their agreement shows little. Gases are ideal, with their translation, rigid rotation, symmetry number and spin. Estimated vibrations come from a rule of ours, which turns a gas's rigid motions into soft vibrations and is fitted to calculated ones, so their prefactors are only typical ones. On 919 calculated states, most of them outside that fit, it misses the free energy's thermal part by 12% on average (about 13-fold in a rate at 280 °C), and by far more with bulky ligands, so it's shifted to match a like calculated state where there is one. For a bulky precursor that is bonded or reacting on an insulator's layer, that shift instead comes from fits of ours to how tightly its structure is held, made on about 4,000 calculated states. With each face left out in turn, they miss those states' thermal part by 5% on average (about threefold in a rate at 250 °C). They're less sure in the most crowded states, and at a top that is no saddle. On a conductor's layer the same fits are used, and are less sure, since they were made on insulators. They're corrected there by half of their mean miss on the clean face, for that precursor or else for others. Every site is taken to cover 0.2 nm², to match the calculated one, to ignore its neighbours and to trap each molecule that strikes it while it's empty. Desorption follows from that by detailed balance. “At once” marks a constant over kT/h, about 10¹³ s⁻¹, where this theory fails and no spread is given. A reaction's rate is how fast an unreacted site is converted for good, if that were its only reaction. A product can fall back until its by-product leaves, or until a further step uses it up, which is assumed to take a second. Only the time that a site spends unreacted is counted, unless a reaction's note says otherwise, so a rate can exceed that step's. An H atom that splits off an arriving molecule on a metal is assumed not to return. The rate includes the wait for a molecule, so it can't exceed the collisions, and methods that all reach that limit may still differ on the barrier. Tunnelling, other conformers and a weakly bound molecule's free gliding are left out, so the spread isn't the whole error. These are single steps on an ideal face, and not rates of growth. An unbonded top on the way in has a loose molecule's estimate, plus 0.14 eV at 500 K, which is the mean excess of six such tops' own vibrations on oxides."}, "known_errors": ["This method's transition states missed our check against measurements: r²SCAN+rVV10 put 18 of 19, mostly of small molecules on silicon and metals, lower against the gas than experiments do, and was off by 0.38 eV on average (76% of their mean size, or 3.7 decades in a rate at 250 °C), and rev-vdW-DF2 by 0.30 eV (59%). A second check judged r²SCAN+rVV10's mean errors by pass marks that we fixed beforehand. Its measurements are mostly of small molecules, and its desorptions mostly of weakly bound ones, near 200 K. The 55 free-energy barriers to desorption from metals were 22% off, mostly too high, which passes, but is no better than guessing one value for all (rev-vdW-DF2 was 30% off, mostly too low, and misses). Without Au and Ag r²SCAN+rVV10's error is 32%, which would miss. The 31 on bare oxides and graphite were 18% off, which passes (rev-vdW-DF2 was 29% off, and misses). The 20 prefactors of desorption were 1.5 decades off, mostly too high, which only just passes, but is no better than guessing one value for all. The 16 free-energy barriers to a first reaction on metals were 26% off, mostly too low, which misses (rev-vdW-DF2 was 26% off, mostly too low, and misses). The 14 free-energy barriers to a layer's decomposition on metals were 51% off, mostly too high, which misses, and is no better than guessing one value for all (rev-vdW-DF2 was 50% off, and misses). The worst was four times too high, in a perfect layer that left its fragments no free site, and 3 more layers gave no value. The 10 chances that a precursor reacts at a collision were 4.2 decades off, too high in 8, which misses, and is no better than guessing one value for all (rev-vdW-DF2 was 4.0 decades off, too high in 8, and misses). About half of those references are our estimates from the dose that saturates a face, whereas the calculation is for its best site. The 12 chances that H₂ or CH₄ reacts at a collision with a metal were 1.6 decades off, too high in 12, which passes (rev-vdW-DF2 was 1.0 decades off, too high in 10, and passes). The 43 full layers' densities were 27% off, which misses. On metals the outcome was right for 42 of 43 molecules that react on heating, and 18 of 27 that leave whole, which misses. Another 5 of its slowest cases hadn't ended. No rate was checked for a precursor of Mo, Ru or Hf, on a native oxide, or for any precursor on a layer.", "The layer is one packing in a small periodic cell, on an ideal slab, and a missing molecule repeats in every cell. A real layer has a range of gaps, and boundaries and dirt, and can spread aside to make room. A co-reactant can also change it, as by hydrolysing a silane's remaining ligands. So these numbers don't say whether a real film grows. No barrier in a layer has been checked against a measurement.", "Forty cases on layers were searched again, from another seed and with twice the effort. In r²SCAN+rVV10, 76 bound states moved by 0.06 eV on average (5% of the binding), and three were lower by 0.2 to 0.9 eV. 126 reactions' tops moved by 0.15 eV (13% of their mean distance from the gas's level): 12 were lower by 0.2 to 1.3 eV, and 14 higher by 0.2 to 1.0. So the fastest rate at 250 °C moved over a hundredfold on 17 of 75 faces. Both searches share their potentials and their rules for sites, and can miss the same path.", "Outside the rates, energies are electronic ones, extrapolated to no smearing, with no zero-point, thermal or entropy terms and no spin–orbit coupling. They hold for this slab and coverage, and the slab's size wasn't varied for this case.", "These are calculated steps on ideal slabs, and no forecast of whether or where a film grows, even where the methods agree. A rule that we built on such steps called 22 of 50 published cases of selective deposition rightly (44%), where always saying “no selectivity” gets 25."], "on_the_full_layer": {"the_layer_alone": {"room_above_the_roomiest_site_Å": 3.2, "work_function_eV": 3.06, "dipole_e_Å": 1.83}, "binding": {"value": {"quantity": "adsorption energy of the whole precursor, which is negative where it binds", "eV": {"r²SCAN+rVV10": -0.45, "optB88-vdW": -0.55, "rev-vdW-DF2": -0.33}, "agreement": "The slab's 3 methods with dispersion agree on the sign, and span 0.22 eV, or 49% of r²SCAN+rVV10's value."}, "held_by": "no bond or hydrogen bond, going by distances", "shortest_distances_Å": {"its O to an inhibitor's H": 2.4}, "height_of_its_Ru_above_the_undisturbed_layer's_highest_heavy_atom_Å": 2.3, "bader_charge_of_the_bound_molecule_e": -0.02, "notes_on_the_results": {"doubts": ["The whole precursor binds more strongly once it has entered between the inhibitors, which is listed as a reaction."]}}, "reactions": [{"sort": "scission of its Ru–CO bond", "equation": "Ru(tmm)(CO)₃ → Ru(tmm)(CO)₂* + CO*"}, {"sort": "scission of one of its C–H bonds", "equation": "Ru(tmm)(CO)₃ → C₇H₅O₃Ru* + H*, by C–H scission"}, {"sort": "the whole precursor's entry between the inhibitors, to bind there", "equation": "Ru(tmm)(CO)₃ → Ru(tmm)(CO)₃*, between the inhibitors"}], "not_searched": ["No attack on the inhibitor was searched, since none of the usual sorts suits it and this precursor."], "rates": {"celsius": [150, 250, 350], "gas_pressure_Pa": 10, "log10_collisions_with_a_site_per_second": [4.2, 4.2, 4.1], "the_whole_molecule": {"vibrations": "estimated", "entropy_of_adsorption_J_per_mol_K_at_250_C_and_1_bar": -184, "desorption": {"log10_rate_constant_per_second": {"r²SCAN+rVV10": ["at once", "at once", "at once"], "rev-vdW-DF2": ["at once", "at once", "at once"], "optB88-vdW": [12.3, "at once", "at once"]}}, "log10_share_of_sites_taken_if_it_did_not_react": {"r²SCAN+rVV10": [-9.3, -10.1, -10.7], "rev-vdW-DF2": [-10.7, -11.3, -11.7], "optB88-vdW": [-8.1, -9.2, -9.9], "spread": [2.6, 2.1, 1.8]}}, "reactions": [{"equation": "Ru(tmm)(CO)₃ → Ru(tmm)(CO)₂* + CO*"}, {"equation": "Ru(tmm)(CO)₃ → C₇H₅O₃Ru* + H*, by C–H scission"}, {"equation": "Ru(tmm)(CO)₃ → Ru(tmm)(CO)₃*, between the inhibitors"}]}}, "on_the_layer_with_one_molecule_missing": {"the_layer_alone": {"room_above_the_roomiest_site_Å": 5.8, "work_function_eV": 3.49, "dipole_e_Å": 1.47}, "binding": {"value": {"quantity": "adsorption energy of the whole precursor, which is negative where it binds", "eV": {"r²SCAN+rVV10": -3.9, "optB88-vdW": -3.19, "rev-vdW-DF2": -3.33}, "agreement": "The slab's 3 methods with dispersion agree on the sign, and span 0.71 eV, or 18% of r²SCAN+rVV10's value."}, "held_by": "bonding of its C to the face's Ru, bonding of its Ru to the face's Ru and bonding of its O to the face's Ru", "shortest_distances_Å": {"its Ru to the face's Ru": 2.62, "its C to the face's Ru": 1.95}, "height_of_its_Ru_above_the_undisturbed_layer's_highest_heavy_atom_Å": -2.3, "bader_charge_of_the_bound_molecule_e": -1.38}, "reactions": [{"sort": "scission of its Ru–CO bond", "equation": "Ru(tmm)(CO)₃ → Ru(tmm)(CO)₂* + CO*", "outcome": "Its products lie above any top that was found, so it rises to them.", "values": [{"quantity": "reaction energy with all the products on the surface, from the layer and the gas apart", "eV": {"r²SCAN+rVV10": -3.65, "optB88-vdW": -2.99, "rev-vdW-DF2": -2.98}, "agreement": "The slab's 3 methods with dispersion agree on the sign, and span 0.67 eV, or 18% of r²SCAN+rVV10's value."}], "states": [{"state": "the products on the surface", "energy_eV": -3.65, "lengths_Å": {"Ru143–C158": 2.62, "Ru143–Ru92": 2.91, "C158–Ru92": 1.86}, "height_of_its_Ru_above_the_undisturbed_layer's_highest_heavy_atom_Å": -2.3, "bonded_neighbours_Å": {"Ru92": "C158 1.86, 10 Ru at 2.68 to 2.91", "Ru143": "C154 1.87, C156 2.00, C145 2.17, C144 2.17, C146 2.26, Ru91 2.60, Ru87 2.70, Ru92 2.91", "C158": "O159 1.17, Ru92 1.86"}, "bader_charges_e": {"Ru92": 0.1, "Ru143": 0.67, "C158": 0.8}, "work_function_eV": 3.71, "dipole_e_Å": 1.25}], "positions_Å": {"the products on the surface": "Ru82 8.11 3.11 12.32; Ru83 5.39 3.12 12.33; Ru87 6.73 5.40 12.41; Ru91 8.07 7.78 12.34; Ru92 5.39 7.78 12.59; Ru95 10.81 7.76 12.31; Ru143 7.25 6.85 14.63; C144 8.23 5.21 15.65; C145 6.94 4.78 15.20; C146 5.85 5.48 15.76; C147 6.79 3.89 14.02; H148 9.11 4.79 15.16; H149 8.35 5.43 16.71; H150 4.86 5.36 15.33; H151 5.89 5.78 16.80; H152 5.86 3.24 14.22; H153 7.67 3.14 14.14; C154 7.34 8.01 16.09; O155 7.43 8.76 16.97; C156 9.05 7.53 14.07; O157 10.16 7.73 14.52; C158 4.92 8.03 14.37; O159 4.48 8.23 15.44"}}], "not_searched": ["No further reaction was searched, since in the learned potential the precursor reacts freely with the face itself."], "note_on_the_rates": "The bound precursor hardly leaves at these temperatures, so its metal is taken up however slowly it then reacts.", "rates": {"celsius": [150, 250, 350], "gas_pressure_Pa": 10, "log10_collisions_with_a_site_per_second": [4.2, 4.2, 4.1], "the_whole_molecule": {"vibrations": "estimated", "entropy_of_adsorption_J_per_mol_K_at_250_C_and_1_bar": -211, "desorption": {"log10_prefactor_per_second_at_250_C": 19.0, "arrhenius_activation_energy_eV_at_250_C": {"r²SCAN+rVV10": 3.88, "rev-vdW-DF2": 3.31, "optB88-vdW": 3.17}, "log10_rate_constant_per_second": {"r²SCAN+rVV10": [-27.3, -18.4, -12.4], "rev-vdW-DF2": [-20.4, -12.9, -7.8], "optB88-vdW": [-18.8, -11.6, -6.7], "spread": [8.5, 6.8, 5.7]}}, "log10_share_of_sites_taken_if_it_did_not_react": {"r²SCAN+rVV10": [0.0, 0.0, 0.0], "rev-vdW-DF2": [0.0, 0.0, 0.0], "optB88-vdW": [0.0, 0.0, 0.0], "spread": [0.0, 0.0, 0.0]}}, "reactions": [{"equation": "Ru(tmm)(CO)₃ → Ru(tmm)(CO)₂* + CO*", "note": "Its energy rises all the way to its products, with no transition state. By r²SCAN+rVV10 at 150 °C its product mostly falls back, so its rate rests on the assumed further step, and would be higher if that is quicker, as when its parts move apart on the metal or one of them desorbs.", "vibrations": "estimated", "log10_rate_of_first_reaching_its_product_per_site_per_second": {"r²SCAN+rVV10": [4.2, 4.2, 4.1], "rev-vdW-DF2": [4.2, 4.2, 4.1], "optB88-vdW": [4.2, 4.2, 4.1], "spread": [0.0, 0.0, 0.0]}, "log10_rate_per_site_per_second": {"r²SCAN+rVV10": [-2.9, -2.3, -1.9], "rev-vdW-DF2": [-4.0, -3.2, -2.7], "optB88-vdW": [-2.3, -1.8, -1.5], "spread": [1.7, 1.4, 1.2]}}]}}, "run_times": ["annealing of the layer with the learned potential PET-MAD and D3(BJ), 2 runs (142 to 163 atoms): 579 to 764 s each on 16 vCPUs (Intel Xeon).", "search for the precursor's poses on the layer with the learned potential PET-MAD and D3(BJ), 2 runs (159 to 180 atoms): 1,348 to 1,364 s each on 16 vCPUs (AMD EPYC).", "search for the precursor's reaction in the layer with the learned potential PET-MAD and D3(BJ), 3 runs (159 to 180 atoms): 3,957 to 5,088 s each on 16 vCPUs (AMD EPYC).", "r²SCAN+rVV10 relaxation of a molecule in the DFT code, with the learned potential PET-MAD choosing the steps (17 atoms): 42 s on 8 vCPUs (AMD EPYC).", "r²SCAN+rVV10 single point of a molecule in the DFT code, with a search for lower electronic states (17 atoms): 45 s on 8 vCPUs (AMD EPYC).", "r²SCAN+rVV10 relaxation, with the learned potential PET-MAD choosing the steps, 15 runs (142 to 180 atoms): 132 to 1,078 s each on 16 vCPUs (AMD EPYC, Intel Xeon).", "anneals by molecular dynamics, and relaxations with a learned potential, and not DFT, 5 runs (159 to 180 atoms): 107 to 196 s each on one shared H100.", "r²SCAN+rVV10 single point, with a search for lower electronic states, 14 runs (142 to 180 atoms): 1,917 to 5,406 s each on 16 vCPUs (AMD EPYC, Intel Xeon).", "r²SCAN+rVV10 held relaxation, with the learned potential PET-MAD choosing the steps, 2 runs (180 atoms): 580 to 658 s each on 16 vCPUs (AMD EPYC).", "r²SCAN+rVV10 search for a saddle in the DFT code, with the learned potential PET-MAD choosing the steps, 6 runs (159 to 180 atoms): 392 to 2,855 s each on 16 vCPUs (AMD EPYC, Intel Xeon).", "rev-vdW-DF2 single point, with a search for lower electronic states, 14 runs (142 to 180 atoms): 747 to 2,186 s each on 16 vCPUs (AMD EPYC, Intel Xeon).", "optB88-vdW single point, with a search for lower electronic states, 14 runs (142 to 180 atoms): 775 to 2,694 s each on 16 vCPUs (AMD EPYC, Intel Xeon).", "rev-vdW-DF2 single point of a molecule in the DFT code, with a search for lower electronic states (17 atoms): 36 s on 8 vCPUs (AMD EPYC).", "optB88-vdW single point of a molecule in the DFT code, with a search for lower electronic states (17 atoms): 38 s on 8 vCPUs (AMD EPYC).", "search for the precursor's poses on the undisturbed layer with the learned potential PET-MAD and D3(BJ) (180 atoms): 509 s on 16 vCPUs (AMD EPYC)."]}